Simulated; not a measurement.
{"formula": "YNi", "space_group": "Pnma", "property": "Raman spectrum", "method": {"name": "harmonic modes at Γ, from force constants by perturbation theory in r²SCAN", "program": "The DFT code, with our own scripts for the modes and their symmetries", "known_error": "In our tests on 8 metals, half of 23 measured Raman lines were met within 2.1%, but three were 13 to 15% off."}, "notes": ["The lines' areas aren't calculated.", "The k-points can move a metal's low modes far: in our tests a denser mesh raised one by half in one metal, and made a large imaginary one real in another."], "caution": "Some of these results are doubtful; see the notes after them.", "structure": {"cell": {"a": 7.184, "b": 4.072, "c": 5.493}, "sites": [["Y", "4c", 0.1803, 0.25, 0.1322], ["Ni", "4c", 0.035, 0.25, 0.6182]], "relaxed_in": "r²SCAN", "starting_structure": "a measured one from the Crystallography Open Database"}, "values": {"lines_allowed_by_symmetry": 12, "strongest_line_cm-1": null, "strongest_line_percent_of_area": null, "strongest_line_efficiency_1e-9_per_cm_per_sr": null, "total_efficiency_1e-9_per_cm_per_sr": null, "lines": [{"frequency_cm-1": 92, "symmetry": "Ag", "kinetic_energy_and_motion": "Y 93%"}, {"frequency_cm-1": 101, "symmetry": "B3g", "kinetic_energy_and_motion": "Y 100%"}, {"frequency_cm-1": 131, "symmetry": "B2g", "kinetic_energy_and_motion": "Ni 67%, Y 33%"}, {"frequency_cm-1": 132, "symmetry": "B1g", "kinetic_energy_and_motion": "Y 87%"}, {"frequency_cm-1": 133, "symmetry": "Ag", "kinetic_energy_and_motion": "Y 59%, Ni 41%"}, {"frequency_cm-1": 145, "symmetry": "B2g", "kinetic_energy_and_motion": "Ni 86%"}, {"frequency_cm-1": 146, "symmetry": "Ag", "kinetic_energy_and_motion": "Ni 58%, Y 42%"}, {"frequency_cm-1": 159, "symmetry": "Ag", "kinetic_energy_and_motion": "Ni 93%"}, {"frequency_cm-1": 169, "symmetry": "B2g", "kinetic_energy_and_motion": "Y 92%"}, {"frequency_cm-1": 183, "symmetry": "B2g", "kinetic_energy_and_motion": "Y 61%, Ni 39%"}, {"frequency_cm-1": 185, "symmetry": "B1g", "kinetic_energy_and_motion": "Ni 87%"}, {"frequency_cm-1": 186, "symmetry": "B3g", "kinetic_energy_and_motion": "Ni 100%"}], "optical_modes_by_where_symmetry_allows_them": {"Raman": "4Ag + 2B1g + 4B2g + 2B3g", "infrared": "3B1u + B2u + 3B3u", "neither Raman nor infrared": "2Au"}}, "ground_state": {"method": "r²SCAN", "program": "dft", "energy_above_hull_meV_per_atom": 0, "magnetic_order": "none"}, "notes_on_the_results": {"notes": ["In r²SCAN the crystal has no gap, so any laser would be in resonance.", "A separate calculation of its harmonic spectrum, by frozen waves, found no imaginary mode at its own wavevectors."]}, "run_times": {"this_property": ["r²SCAN DFPT Γ-point phonons with their ground state (8 atoms, 540 k-points): 6.6 min on 16 vCPUs (AMD EPYC)."]}}